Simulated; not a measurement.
{"material": "amorphous Ge₅₀Ta₅₀ oxide", "nominal_atomic_percent": {"Ge": 15.38, "O": 69.23, "Ta": 15.38}, "how_its_cells_were_made": "The learned potential PET-MAD-S 1.6 cooled 6 melts of about 104 atoms (starting temperature 3900 to 4300 K) at 85 to 94 K/ps, with its pressure corrected to DFT's, to 45% of their starting temperature, and then to 300 K in a few ps. VASP, in r²SCAN+rVV10 without spin, then relaxed each glass's atoms and volume at 0 K. Springs kept the hot anions from pairing. So fast a quench leaves more disorder than a real glass has, and the composition may really crystallise or unmix.", "cells": 6, "density": {"method": "The volume that VASP's r²SCAN+rVV10 gave after the learned potential's quench.", "known_error": "It was 4% from the measured density (root mean square) in 45 oxide glasses and dense films.", "g_per_cm3": 5.81}, "thermal_conductivity": {"method": "Calculated by the harmonic theory of Allen and Feldman, in r²SCAN+rVV10 without spin, by our plane-wave PAW DFT code. That relaxed each cell's atoms again at its volume, to 0.003 eV/Å, and found its force constants by perturbation theory, at 500 eV and Γ. They were interpolated to 4×4×4 wavevectors, with the long-ranged forces of the Born charges. A mode's diffusivity sums its couplings to the others by the heat flux, and we gave that sum's delta function a Gaussian's standard deviation of 1 to 1.1 meV, which is four spacings of the lower half of the modes. The modes have Bose–Einstein statistics, and the structure is frozen at every temperature. Anharmonicity, the long free paths of sound waves, any electrons' heat and a film's interfaces are left out.", "known_error": "It usually reads low, and it failed its check on films. For about 55 bulk oxide glasses at room temperature, it gave a median 0.8 of the measured value, and 0.65 to 1.1 for eight in ten. About a quarter of those were measured as diffusivities, which we multiplied by our own heat capacities. For 19 oxide and nitride films the median was 0.8 too, but that range was 0.5 to 1.6, and it predicted the changes between one laboratory's films no better than assuming none. In–Zn and In–Ga–Zn oxides read 0.45 to 0.75, and no oxide of Hf or Zr could be checked. Other temperatures are nearly unchecked, and the cold values can be much lower still, as Si₃N₄'s was at 100 K.", "numerical_tests": "In tests on three to fourteen oxide cells each, other k-points, a higher cutoff or HSE06 moved the value at 300 K by under 2%. Twice the atoms moved Al₂O₃'s by 2%, and SiO₂'s by −1 ± 8%. VASP's force constants, with our own sum, agreed within 3% in two cells.", "cautions": ["Some of these results are doubtful; see the notes after them."], "at_300_k_w_per_m_k": 0.61, "its_standard_error_over_the_cells": 0.01, "by_cell_at_300_k_w_per_m_k": {"1": 0.598, "2": 0.638, "3": 0.65, "4": 0.595, "5": 0.603, "6": 0.576}, "thermal_diffusivity_at_300_k_mm2_per_s": 0.293, "by_temperature_w_per_m_k": {"100 K": 0.35, "150 K": 0.454, "200 K": 0.523, "250 K": 0.573, "300 K": 0.61, "400 K": 0.66, "500 K": 0.69, "600 K": 0.709}, "notes_on_the_results": {"cautions": ["In cell 4, some interpolated modes away from Γ are imaginary, and are left out."]}}, "minimum_thermal_conductivity": {"method": "Cahill and Pohl's formula, for comparison, with the speeds of sound from Voigt's averages of VASP's r²SCAN+rVV10 elastic constants. For those a learned potential proposed how the ions follow a strain.", "known_error": "For about 75 oxides and nitrides, the value at 300 K was a median 1.0 times the measured one, and 0.7 to 1.6 for eight in ten. Such cells' Young's moduli average about a fifth under the measured ones, so the speeds are probably a tenth low.", "longitudinal_and_transverse_speeds_km_per_s": [3.93, 2.28], "at_300_k_w_per_m_k": 0.75, "at_high_temperature_w_per_m_k": 0.8}, "thermodynamics": {"method": "Our harmonic sums over the same r²SCAN+rVV10 modes of our DFT code, at constant volume.", "known_error": "They weren't checked against measurements. They leave out anharmonicity, expansion, the glass transition and the configurational entropy.", "heat_capacity_j_per_g_k": {"100 K": 0.155, "150 K": 0.226, "200 K": 0.282, "250 K": 0.325, "300 K": 0.358, "400 K": 0.403, "500 K": 0.431, "600 K": 0.449}, "vibrational_entropy_at_300_k_j_per_k_and_mole_of_atoms": 19.7, "zero_point_energy_mev_per_atom": 75.6}, "vibrations": {"method": "Our sums over the same harmonic r²SCAN+rVV10 modes and Allen–Feldman diffusivities of our DFT code, with the cells pooled. A participation ratio is 1 where all atoms share a mode's energy equally.", "known_error": "They weren't checked against measurements. In four cells of various glasses, VASP's wavenumbers agreed within about 5 cm⁻¹ (root mean square). So small a cell describes the lowest band poorly, and overstates a localised mode's participation ratio.", "columns": ["per cent of the modes", "their mean diffusivity in mm²/s", "per cent of the conductivity at 300 K", "their mean participation ratio at Γ", "per cent of the infrared intensity at Γ, by the Born charges of every cell"], "by_wavenumber_per_cm": {"0 to 100": [10.6, 0.549, 27.4, 0.29, 0.4], "100 to 200": [17.0, 0.352, 27.2, 0.4, 3.1], "200 to 300": [17.1, 0.288, 20.8, 0.41, 10.9], "300 to 400": [12.8, 0.218, 10.7, 0.34, 9.3], "400 to 500": [10.1, 0.134, 4.5, 0.21, 8.1], "500 to 600": [8.1, 0.098, 2.2, 0.13, 10.9], "600 to 700": [4.9, 0.16, 1.7, 0.1, 17.0], "700 to 800": [7.0, 0.213, 2.6, 0.17, 24.1], "800 to 900": [5.7, 0.234, 1.9, 0.18, 12.1], "900 to 1000": [5.3, 0.176, 1.0, 0.13, 3.4], "1000 to 1100": [1.3, 0.075, 0.1, 0.07, 0.8]}}, "dielectric_response": {"method": "Perturbation theory in r²SCAN+rVV10 by our DFT code, on a shifted 2×2×2 mesh, with the ions' part from the harmonic modes at Γ. One soft mode can dominate that part in a cell, so these are medians over every cell.", "known_error": "These weren't themselves checked against measurements. In 356 oxide cells both constants were a median 2% above those of a method in VASP, whose static constant erred by about 25% against measured oxides. That one was 1.6 to 1.8 times too high for five of nine films with much La or Zr, and only 0.4 to 0.6 of the four highest measured constants, those of Nb₂O₅, SrTa₂O₆, LaLuO₃ and a bismuth borate.", "electronic_dielectric_constant": 3.53, "static_dielectric_constant": 12.0, "mean_born_charges_e": {"Ge": 3.74, "O": -2.13, "Ta": 5.81}}, "run_times": ["r²SCAN+rVV10 relaxation, perturbation theory with a field and Allen–Feldman sums in our DFT code, 6 runs (104 atoms): 611 to 721 s each on 16 vCPUs (AMD EPYC)."]}